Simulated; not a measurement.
{"formula": "Ga2Se3", "space_group": "Cc", "property": "relaxed structure and ground state", "method": {"name": "HSEsol", "program": "dft", "in_general": "The crystal is relaxed with density functional theory in a plane-wave PAW code, using HSEsol, a hybrid of PBEsol with a quarter of exact exchange at short range, with spin. DFT starts from a learned potential's guess (PET-MAD or PET-OMat) where that lies near the starting structure, and from the starting structure too where the guess goes far. A few collinear magnetic orders are tried wherever a moment survives, and the relaxation keeps the starting symmetry unless such an order lowers it. All this is at 0 K, for perfectly ordered crystals, without zero-point energy, spin–orbit coupling, a Hubbard U or long-range dispersion forces. Here r²SCAN relaxes each crystal first and searches its magnetic orders. HSEsol then relaxes it again on a coarser k-mesh, and its energy is corrected to the usual mesh by the change that r²SCAN shows between the two. In HSE06, where we tested it, that leaves an error of about 2 meV per atom in an insulator, and up to 20 in a metal. Where both functionals give a crystal no moments and a gap of over 0.15 eV, and r²SCAN shows that the coarser mesh displaces its structure, that is corrected in the same way.", "caveats": ["HSEsol keeps HSE06's screening length, which HSE06's authors chose partly by its agreement with 13 solids' measured band gaps, and this crystal may have been among them."]}, "structure": {"cell": {"a": 6.644, "b": 11.666, "c": 6.621, "beta": 108.64}, "sites": [["Ga", "4a", 0, 0.085, 0], ["Ga", "4a", 0.0313, 0.2517, 0.5036], ["Se", "4a", 0.1317, 0.4164, 0.3604], ["Se", "4a", 0.1431, 0.2587, 0.8908], ["Se", "4a", 0.1654, 0.0784, 0.3858]], "relaxed_in": "HSEsol", "starting_structure": "a measured one from the Crystallography Open Database", "before_relaxation": {"space_group": "Cc", "cell": {"a": 6.66, "b": 11.65, "c": 6.66, "beta": 108.12}, "sites": [["Ga", "4a", 0, 0.0798, 0], ["Ga", "4a", 0.0301, 0.2568, 0.5033], ["Se", "4a", 0.1312, 0.4207, 0.3632], ["Se", "4a", 0.1411, 0.2572, 0.8927], ["Se", "4a", 0.1678, 0.0818, 0.3884]]}}, "values": {"volume_Å3_per_atom": 24.31, "density_g_per_cm3": 5.14, "formation_energy_eV_per_atom": -0.7, "band_gap_eV": 2.1, "least_direct_gap_eV": 2.1, "magnetic_order": "none"}, "measured": ["Measured at an unlisted temperature: a = 6.660 Å, b = 11.650 Å, c = 6.660 Å and β = 108.12° (Acta Crystallographica C 39, 968, 1983; COD 2020137). The relaxed volume is 1.0% smaller. In the measured cell, the relaxed fractional coordinates put every atom within 0.07 Å of its measured place."], "notes_on_the_results": {"notes": ["Relaxed Ga₂Se₃: space group Cc, 10 atoms in the primitive cell, 24.31 Å³ per atom, 5.14 g/cm³", "Neighbours: Ga1 has 4 Se (1 at 2.32 and 3 at 2.44 Å) [GaSe₄ tetrahedron, angles 102 to 119°]. Ga2 has 4 Se at 2.33 to 2.45 Å [GaSe₄ tetrahedron, angles 105 to 112°]. Se1 has 2 Ga at 2.32 and 2.33 Å (104° apart). Se2 has 3 Ga (1 at 2.43, 1 at 2.44 and 1 at 2.45 Å). Se3 has 3 Ga at 2.44 Å. The shortest Ga–Ga distance is 3.66 Å.", "Formation energy: −0.700 eV per atom, from α-Ga (space group Cmce) and trigonal Se (space group P3_121).", "Magnetism: no moments.", "r²SCAN had relaxed the crystal to 25.25 Å³ per atom.", "Band gap (HSEsol): 2.10 eV, direct, at Γ. On this structure r²SCAN's gap is 1.73 eV, and direct."]}, "run_times": {"this_calculation": ["r²SCAN single point, 4 runs (10 atoms): from 9 s (3×3×3 k-mesh) to 80 s (180 k-points) on 4 vCPUs, summing to 2.4 min.", "r²SCAN relaxation (10 atoms, 36 k-points, 5 steps): 20 s on 4 vCPUs (Intel Xeon 6975P-C).", "HSEsol relaxation (10 atoms, 3×3×3 k-mesh, 5 steps): 2.5 min on 16 vCPUs (AMD EPYC).", "r²SCAN single point with band energies, 2 runs (10 atoms, 36 k-points): 8 s (bands at 5 k-points) and 28 s (bands at 75 k-points) on 4 vCPUs (AMD EPYC).", "HSEsol single point with band energies (10 atoms, 36 k-points, bands at 1 k-point): 41 s on 16 vCPUs (AMD EPYC).", "Together these used 64 vCPU-minutes."]}}